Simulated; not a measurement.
{"formula": "Hf4MnRu3", "space_group": "Pmmm", "property": "magnetic moments under pressure", "method": {"name": "r²SCAN, from cells of slightly less and more volume with the shape and atoms relaxed, at 0 K", "program": "dft", "known_error": "In our tests of r²SCAN on three strongly magnetic metals, the net moment's fall with pressure was within 12% of the measured one in two of them, but three times too small in YFe₂, and in 29 crystals whose d ln m/d ln V was 1 or more, another meta-GGA found no magnetic order in half, and typically differed by a factor of two in the rest."}, "notes": ["The values leave out spin–orbit coupling."], "caution": "The crystal's structure or ground state is in some doubt; see the notes after the results.", "values": {"log_moment_slope_with_log_volume": null, "hydrostatic_bulk_modulus_GPa": 199}, "structure": {"cell": {"a": 3.205, "b": 4.549, "c": 9.072}, "sites": [["Hf", "1a", 0, 0, 0], ["Hf", "1c", 0, 0, 0.5], ["Hf", "2r", 0, 0.5, 0.2432], ["Mn", "1f", 0.5, 0.5, 0], ["Ru", "1h", 0.5, 0.5, 0.5], ["Ru", "2s", 0.5, 0, 0.2501]], "relaxed_in": "r²SCAN", "starting_structure": "a calculated one from the Alexandria database"}, "ground_state": {"method": "r²SCAN", "program": "dft", "energy_above_hull_meV_per_atom": 37, "magnetic_order": "ferromagnetic", "kind_of_order_is_decided_in_this_method": false}, "notes_on_the_results": {"notes": ["With 2% less and more volume (steps of 0.02 in ln V), and the shape and atoms relaxed, in the same magnetic order, the pressure changes by +4.15 and −3.82 GPa, which is a bulk modulus of 199 GPa. Each 1% of volume changes a by 0.34%, b by 0.33% and c by 0.33%.", "The moments are too weak for a slope, at 0.034 μB per atom. From the squeezed cell to the stretched one, the integral of the spin density's size is 0.023, 0.034 and 0.046 μB per atom.", "The remaining notes are on the crystal's structure and ground state.", "The magnetic order is undecided, since the lowest states are too close to rank with confidence. DFT often gives a metal weak moments that the real one lacks, so this one's may not be real."]}, "run_times": {"this_property": ["r²SCAN relaxation in a fixed cell, 6 runs (8 atoms, 640 k-points, spin-polarised): from 16 s (1 step) to 59 s (3 steps) on 16 vCPUs, summing to 3.9 min."]}}